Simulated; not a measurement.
{"formula": "Ti3Cu2Au", "space_group": "P4mm", "property": "plasma frequency and Fermi velocity", "method": {"name": "r²SCAN", "program": "The DFT code and BoltzTraP2 26.3.1", "known_error": "In our tests on 28 metals, its plasma frequencies missed the measured ones by 13% in the median and were mostly too high, most of all in the magnets Fe and FeSn, at 1.7 and 2.6 times the measured."}, "notes": ["BoltzTraP2 interpolated the bands from 135 irreducible k-points. The sums over the Fermi surface are at 300 K, without spin–orbit coupling. The plasma frequency is Drude's, unscreened. All electrons are taken to have one mean free path λ, which isn't calculated. Correlations that make electrons heavier are left out.", "These are the figures of the magnetic order that is given, and can change much with that order.", "The remaining notes are on the crystal's structure and ground state.", "r²SCAN can give a metal moments that are too large, or that the real one lacks, and can choose the wrong order."], "caution": "The crystal's structure or ground state is in some doubt; see the notes after the results.", "values": {"plasma_frequency_eV": 2.55, "rms_fermi_velocity_1e5_m_per_s": 2.25, "resistivity_times_mean_free_path_1e-16_ohm_m2": 18.5, "lowest_plasma_frequency_eV": 1.37, "highest_plasma_frequency_eV": 2.97, "resistivity_times_mean_free_path_along_best_axis_1e-16_ohm_m2": 14.2, "resistivity_times_mean_free_path_along_worst_axis_1e-16_ohm_m2": 45.9}, "structure": {"cell": {"a": 3.166, "c": 9.082}, "sites": [["Ti", "1a", 0, 0, 0], ["Ti", "1a", 0, 0, 0.3305], ["Ti", "1b", 0.5, 0.5, 0.5164], ["Cu", "1a", 0, 0, 0.6672], ["Cu", "1b", 0.5, 0.5, 0.1688], ["Au", "1b", 0.5, 0.5, 0.8313]], "relaxed_in": "r²SCAN", "starting_structure": "a calculated one from the Open Quantum Materials Database"}, "ground_state": {"method": "r²SCAN", "program": "dft", "energy_above_hull_meV_per_atom": 80, "magnetic_order": "antiferromagnetic", "kind_of_order_is_decided_in_this_method": false}, "notes_on_the_results": {"notes": ["The plasma frequency is 2.97 eV in the ab plane and 1.37 along c, with a root mean square of 2.55. On their own k-mesh, these sums have 0.74 states per eV and atom at the Fermi level.", "The resistivity times λ is 14.2 × 10⁻¹⁶ Ω m² in the ab plane and 45.9 along c, with a harmonic mean of 18.5.", "The remaining notes are on the crystal's structure and ground state.", "The magnetic order is undecided, since the lowest states are too close to rank with confidence."]}, "run_times": {"this_property": ["r²SCAN single point with band energies, 3 runs (12 atoms, 484 k-points, spin-polarised): from 27 s (bands at 63 k-points) to 81 s (bands at 320 k-points) on 16 vCPUs (AMD EPYC), summing to 2.4 min.", "BoltzTraP2, band interpolation and Boltzmann transport, 2 runs (12 atoms, 18 bands): 5 s (63 irreducible k-points) and 5 s (135 irreducible k-points) on 4 vCPUs (AMD EPYC).", "Together these used 39 vCPU-minutes."]}}